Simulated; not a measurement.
{"step": "AlCpCl2* → AlCpCl* + Cl*", "abbreviations": {"Cp": "cyclopentadienyl, C5H5"}, "face": "IrAl(110)", "about": "Part of a network of reactions for the thermal atomic layer deposition of IrAl on itself. The slab was cut from the crystal at rev-vdW-DF2's lattice (a = 3.006 Å), and is 6.5 Å thick, with its lowest 50% of atoms held and Al and Ir outermost. In rev-vdW-DF2 it had the lowest surface energy, by only 1 to 3%, of 8 endings of 5 low-index faces that aren't polar, each in its smallest cell, at chemical potentials midway between those of the film's equilibria with its two neighbouring solids. In rev-vdW-DF2's tests of this slab with Cl, CO and an adatom, a finer k-mesh than the energies' moved an energy of adsorption by up to 0.04 eV (2.2%), a wider cell (where the site was the same) by 0.02 eV (1.0%), and more held layers by 0.08 eV (4.1%), where the percentages are of those energies' mean size.", "method": "Plane-wave PAW DFT in our DFT code. rev-vdW-DF2 made the structures and vibrations, from starts that learned potentials proposed, and r²SCAN+rVV10, optB88-vdW and RPBE are single points on those structures. optB88-vdW is close kin to rev-vdW-DF2, so their agreement shows little, and RPBE has no dispersion, so it binds large fragments too weakly. A star marks what is adsorbed. Each fragment is alone in its cell on a clean face, where a film that grows is crowded and rough. Energies are electronic, with no zero-point energy unless they say so. The slab is Al32Ir32, with its lowest 32 atoms held, in a cell of 1.02 nm² by 25 Å, with a dipole correction. Its k-mesh is 2×2 shifted for structures and 3×3 for energies, which are extrapolated from a Gaussian smearing of 0.2 eV. Each energy had a search for lower electronic states. rev-vdW-DF2's also tested for a magnet, and the other methods have spin only where it found one. Wavenumbers are with the slab held still, so by the reduced mass the stretch of a bond to one of its atoms is too low, by up to about half where that atom is much the lighter. Reactants and products are each at their lowest found, and apart, from runs that aren't among those timed here. Free molecules and solids were relaxed in rev-vdW-DF2 too, in cells and meshes of their own, and each method has one cutoff for them and the slab. Atoms count as bonded within 1.22 times the sum of their covalent radii plus 0.1 Å, and hollows of different stacking aren't told apart.", "search": "The learned potential PET-MAD began 18 scans and 40 guesses with the bonds half made, and refined the lowest, which it also tried at 24 other places. Another learned potential climbed from 32 copies of the lowest tops. DFT tried 2 of the lowest paths, and a lower one may exist. Moves between sites and conformers are taken to be faster than the step. One calculator jumped between all these structures, which is the likely cause of any warning on its trajectory's energy.", "known_errors": ["Against 15 barriers of small molecules on Ru, Rh, Ir and NiAl, derived from measurements (three are those of functionals that match molecular beams, one of them RPBE), the mean absolute error was 0.41 eV (46% of the mean size) in rev-vdW-DF2, 0.50 (55%) in r²SCAN+rVV10, 0.35 (39%) in optB88-vdW and 0.16 (18%) in RPBE. On average rev-vdW-DF2 put the 7 from the gas 0.56 eV (77%) too low, the 5 splittings on the surface 0.29 eV (31%) too low and the 3 recombinations 0.28 eV (22%) too high. In rev-vdW-DF2, 29 differences between them of over 0.2 eV (0.87 on average) were 58% off, and 86% had the right sign. So rev-vdW-DF2 missed our pass mark (0.2 eV and 25%, with differences under 50% off and 85% right in sign). RPBE met it. Trends between faces are barely tested. No measured case had a halogen, a precursor or a large ligand, or was on Mo or a silicide.", "In all 26 whole reactions that were checked against tabulated enthalpies (of metal halides, carbonyls and RuO₄), all four methods put the way from the gaseous precursor to the film too far uphill, by a mean 1.6 to 1.9 eV a molecule (47% to 57% of the mean size). Their spread doesn't show this error, and how it's shared among the steps is unknown.", "A random 162 steps were searched again on PET-MAD alone, about three times as hard and from another seed. In rev-vdW-DF2 its top was over 0.1 eV lower (about 14% of a typical barrier) in 24, and that much higher in 11. Only 10 of the lower ones were converged saddles that lead to the products, and those were at most 0.5 eV lower.", "As a test of the program alone, VASP made r²SCAN+rVV10 single points on the same structures for 1099 steps of smaller fragments without spin. Its barriers differed from our DFT code's by a mean 0.004 eV (0.6% of their mean size), and by at most 0.03."], "outcome": "The top is a saddle that was converged on DFT's forces, with a negative curvature along its mode. DFT relaxations from its two sides gave the structures before and after it. Those could stop at 0.05 eV/Å, so either may be a shelf and no true minimum.", "top_above_the_reactants_eV": {"rev-vdW-DF2": 0.34, "r²SCAN+rVV10": 0.31, "optB88-vdW": 0.4, "RPBE": 0.43, "range": "0.12 eV, 32% of their mean size (0.09 eV without RPBE)"}, "top_above_the_free_molecule_eV": {"rev-vdW-DF2": -2.79, "r²SCAN+rVV10": -3.25, "optB88-vdW": -2.52, "RPBE": -0.89, "range": "2.36 eV, 100% of their mean size (0.73 eV without RPBE)", "signs": "agree"}, "reaction_energy_eV": {"rev-vdW-DF2": 0.02, "r²SCAN+rVV10": 0.01, "optB88-vdW": 0.07, "RPBE": -0.01, "range": "0.08 eV, of values near zero (0.06 eV without RPBE)", "signs": "too near zero to tell"}, "rates": {"about": "By transition-state theory, at kT/h over the highest in free energy of the top and the two sides, with no tunnelling, diffusion or count of equivalent paths. Where two fragments meet, a constant is per site, and is to be multiplied by both coverages. The adsorbate's atoms vibrate harmonically on a rigid slab, with imaginary modes and those under 50 cm⁻¹ raised to that, which understates the entropy of what is loosely bound.", "°C": [200, 300, 400], "forward": {"rev-vdW-DF2_zero_point_change_to_the_top_eV": -0.01, "rev-vdW-DF2_prefactor_over_the_top_at_300_°C_per_s": "2.3e+12", "log10_rate_constant_per_s": {"rev-vdW-DF2": [8.8, 9.4, 9.8], "r²SCAN+rVV10": [9.1, 9.7, 10.1], "optB88-vdW": [8.2, 8.9, 9.5], "RPBE": [7.8, 8.6, 9.2], "range": [1.3, 1.1, 0.9], "range_without_RPBE": [0.9, 0.8, 0.6]}}, "backward": {"rev-vdW-DF2_zero_point_change_to_the_top_eV": 0.01, "rev-vdW-DF2_prefactor_over_the_top_at_300_°C_per_s": "9.2e+11", "log10_rate_constant_per_s": {"rev-vdW-DF2": [8.4, 9.0, 9.5], "r²SCAN+rVV10": [8.7, 9.2, 9.6], "optB88-vdW": [8.4, 9.0, 9.5], "RPBE": [7.2, 8.0, 8.6], "range": [1.5, 1.2, 1.0], "range_without_RPBE": [0.3, 0.2, 0.1]}}, "from_the_gas": {"about": "Of an ideal gas that is trapped at every collision, and then either leaves or takes this step, on 15 sites a nm².", "collisions_per_site_and_s_at_10_Pa": [6300.0, 5700.0, 5300.0], "log10_chance_per_collision": {"rev-vdW-DF2": [0.0, 0.0, 0.0], "r²SCAN+rVV10": [0.0, 0.0, 0.0], "optB88-vdW": [0.0, 0.0, 0.0], "RPBE": [0.0, -0.1, -0.6], "range": [0.0, 0.1, 0.6], "range_without_RPBE": [0.0, 0.0, 0.0]}}}, "in_rev-vdW-DF2": {"apart": {"AlCpCl2*": "Al to 1 Al and 1 Ir; C to 1 Ir (×4); C to 1 Al; Cl to 1 Ir", "AlCpCl*": "Al to 2 Al and 2 Ir; C to 1 Ir (×4); C to 1 Al", "Cl*": "Cl to 2 Al and 1 Ir"}, "along_the_path": {"before": {"eV_against_the_top_on_the_structures_mesh": -0.41, "parting_Al1–Cl12_Å": 2.29, "bonded": "Al to 1 Al and 1 Ir; C to 1 Ir (×4); C to 1 Al; Cl to 1 Ir"}, "top": {"eV_against_the_top_on_the_structures_mesh": 0.0, "parting_Al1–Cl12_Å": 2.93, "bonded": "Al to 1 Al and 2 Ir; C to 1 Ir (×4); C to 1 Al; Cl to 1 Al and 1 Ir"}, "after": {"eV_against_the_top_on_the_structures_mesh": -0.35, "parting_Al1–Cl12_Å": 4.95, "bonded": "Al to 2 Al and 2 Ir; C to 1 Ir (×4); C to 1 Al; Cl to 1 Al and 1 Ir"}}, "at_the_top": {"bonds_to_the_slab_Å": {"Al1–Ir(s)": [2.44, 2.74], "Al1–Al(s)": [2.6], "C2–Ir(s)": [2.22], "C4–Ir(s)": [2.21], "C6–Ir(s)": [2.24], "C8–Ir(s)": [2.21], "C10–Al(s)": [2.4], "Cl12–Al(s)": [2.49], "Cl12–Ir(s)": [2.52]}, "own_bonds_Å": {"C2–C4": 1.45, "C4–C6": 1.5, "C6–C8": 1.45, "Al1–C10": 2.15, "C2–C10": 1.52, "C8–C10": 1.53, "Al1–Cl13": 2.13}, "bader_charge_e": -0.31, "bader_charges_e": {"Al1": 2.12, "C2": -0.13, "C4": -0.15, "C6": -0.17, "C8": -0.11, "C10": -0.69, "Cl12": -0.61, "Cl13": -0.82}, "work_function_eV": {"clean": 5.22, "with_it": 4.83}, "d_band_centre_of_the_bonded_atoms_when_clean_eV": -1.69, "largest_move_of_a_slab_atom_Å": 0.16, "wavenumbers_cm-1": "27 65 82 114 133 158 186 201 223 258 274 321 387 403 527 570 584 738 751 861 869 876 915 928 967 974 1007 1033 1048 1150 1217 1256 1298 1325 2847 3047 3055 3066 3103", "structure_Å": "Al1 0.00 0.00 1.84; C2 1.87 -2.56 1.95; H3 1.11 -3.19 2.41; C4 3.25 -3.02 1.90; H5 3.57 -3.94 2.39; C6 4.13 -1.80 1.91; H7 5.10 -1.83 2.41; C8 3.28 -0.63 1.97; H9 3.65 0.26 2.46; C10 1.83 -1.06 2.20; H11 1.62 -0.90 3.28; Cl12 1.92 2.20 1.95; Cl13 -0.82 0.57 3.72; Al(s) 1.48 -0.77 -0.16; Ir(s) -1.12 -0.76 -0.19; Ir(s) 0.58 1.80 -0.14; Ir(s) 2.36 -3.19 -0.12; Ir(s) 4.07 -0.80 -0.09; Al(s) 3.33 1.72 -0.06"}}, "notes": ["No barrier was sought between the gas and its adsorbed state."], "doubts": ["Some of these results are doubtful; see the notes after them."], "notes_on_the_results": {"doubts": ["AlCpCl2* has a ring that lies on the slab, and holds its Al by only one carbon, so it's well on the way to splitting.", "AlCpCl* has a ring that lies on the slab, and holds its Al by only one carbon, so it's well on the way to splitting.", "On a rigid slab the saddle has no imaginary mode, so its lowest one is left out of the rates."]}, "run_times": ["a search for a fragment's poses with the learned potential PET-MAD (77 atoms): 420 s on 16 vCPUs (AMD EPYC).", "a search for a step's saddles with the learned potential PET-MAD (77 atoms): 700 s on 16 vCPUs (AMD EPYC).", "rev-vdW-DF2 search for a saddle and its ends in our DFT code, with the learned potential PET-MAD choosing the steps (77 atoms): 360 s on 16 vCPUs (AMD EPYC).", "rev-vdW-DF2 relaxation of a slab in our DFT code (64 atoms): 18 s on 16 vCPUs (AMD EPYC).", "rev-vdW-DF2 single point on a slab in our DFT code, with a search for lower electronic states, 3 runs (64 to 77 atoms): 13 to 234 s each on 16 vCPUs (AMD EPYC).", "r²SCAN+rVV10 single point on a slab in our DFT code, with a search for lower electronic states, 2 runs (64 to 77 atoms): 79 to 153 s each on 16 vCPUs (AMD EPYC).", "optB88-vdW single point on a slab in our DFT code, with a search for lower electronic states, 2 runs (64 to 77 atoms): 30 to 46 s each on 16 vCPUs (AMD EPYC).", "RPBE single point on a slab in our DFT code, with a search for lower electronic states, 2 runs (64 to 77 atoms): 19 to 27 s each on 16 vCPUs (AMD EPYC).", "searches for saddles and their ends with a learned potential, and not DFT (77 atoms): 6 s on one shared H100.", "rev-vdW-DF2 force constants of an adsorbate by finite differences in our DFT code, 3 runs (77 atoms): 235 to 564 s each on 16 vCPUs (AMD EPYC, Intel Xeon)."]}